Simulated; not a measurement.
{"reaction": "IrCl3 + H2 → IrHCl2 + HCl", "what": "Exchange of Cl in iridium trichloride with H2, in the gas", "about": "Each species is calculated as one uncharged molecule in vacuum, in its lowest form found, whatever its form in a real solid, liquid or vapour. Molecules are chosen to fill series, and some have never been made.", "series": ["Exchange of Cl in MCl3 with H2, in the gas", "Exchange of X in IrX3 with H2, in the gas", "Exchange of Cl in IrCl3 with a co-reactant, in the gas"], "method": {"program": "The DFT code, in Gaussian basis sets, with all electrons and scalar relativity (X2C).", "structures": "Shapes, conformers and spins were searched with the learned potential OrbMol-v2. The lowest few of each spin were then relaxed in PBE0-D3(BJ), which also gave the harmonic vibrations. That used x2c-TZVPPall on C and H, and the energies' basis on other atoms.", "energies": "Single points on those structures, each with a search for lower electronic states, in x2c-TZVPPall (quadruple zeta from K on) with added diffuse functions, and with no counterpoise correction. Open shells are unrestricted, and so is a singlet where that lowers it. Each species has the spin that is lowest in ωB97M-V, which is the main method. ωB97M(2) is a double hybrid. Its second-order term can fail badly for a partly filled d shell, above all in the first row.", "CCSD(T)": "On restricted Hartree–Fock orbitals, in x2c-TZVPPall, plus MP2's change on going to x2c-QZVPPall with added diffuse functions. Hf to Hg instead have cc-pwCVTZ-PP and cc-pwCVQZ-PP, with core potentials. The valence is correlated, with any shells just under it, and the rest is frozen. It isn't extrapolated to a complete basis. Where CCSD(T)'s reference wasn't Hartree–Fock's lowest determinant, both runs of MP2 kept that reference, by maximum overlap. ", "thermal_terms": "An ideal gas at 1 bar, of rigid rotors with PBE0-D3(BJ)'s unscaled harmonic vibrations. The entropy of modes under about 100 cm⁻¹ is damped by Grimme's formula. Only one conformer counts, so entropies and free energies of floppy molecules are rough. All the methods share these terms, and the spin–orbit shift.", "charges_and_bond_orders": "Intrinsic charges and spin populations come from the DFT code's own form of intrinsic atomic orbitals, and bond orders are Wiberg–Mayer indices in similar orbitals.", "spin_orbit_coupling": "Its shift is that of self-consistent two-component PBE0, in a triple-zeta basis with spin–orbit core potentials on heavy atoms. A light degenerate radical has its first-order lowering instead, and a free F, Cl or Br atom has its hydride's shift plus that lowering (an atom's from the DFT code's built-in PBE atom)."}, "check_against_measurements": "This reaction counts as unchecked, as the check had too few cases like it. On 30 measured exchange enthalpies (nearly all the mean, per ligand, of replacing all of a centre's halides, methyls or hydrides with HF or water), ωB97M-V is off by a mean of 5 kJ/mol (11%), and passes the marks that were set beforehand.", "check_of_the_search": "Of 139 random reactions that were searched again, with 2.5 times the effort and other random starts, 0 of 263 species and 2 of 32 saddles came out over 4 kJ/mol lower. The largest fall in a barrier was 41 kJ/mol (13%). The reaction enthalpies moved by a mean of 0.1 kJ/mol (0.04%). That leaves out 1 whose repeat hadn't ended.", "doubts": ["Some of these results are doubtful; see the notes after them."], "products_less_reactants": {"enthalpy_at_298_K_kJ_per_mol": {"ωB97M-V": -31.7, "PBE0-D3(BJ)": -26.4, "r²SCAN-D4": -16.0, "ωB97M(2)": -27.5, "CCSD(T)": -34.6}, "agreement": "The 5 values agree on its sign. They span 19 kJ/mol, or 59% of ωB97M-V's.", "its_parts_kJ_per_mol": {"ωB97M-V electronic energy": -41.2, "spin–orbit shift": 5.3, "PBE0-D3(BJ) zero-point energy": 6.4, "heating to 298 K": -2.3}, "PBE0-D3(BJ)_entropy_at_298_K_J_per_mol_K": 22, "ωB97M-V_Gibbs_energy_at_1_bar_kJ_per_mol": {"298 K": -38, "500 K": -43, "700 K": -47}, "D3(BJ)_dispersion's_part_of_PBE0's_value_kJ_per_mol": 4.1}, "barrier": {"path": "One step, in the reactant's spin, in which one molecule of the co-reactant binds to the centre, and passes a hydrogen to the leaving ligand's donor atom. No other mechanism was searched, and one may be faster. Oxidative addition followed by reductive elimination, a common path on a centre with d electrons to spare, wasn't searched.", "search": "It's the lowest found in 16 tries with the learned potential OrbMol-v2, refined in ωB97M-V. It was followed downhill to both sides in ωB97M-V too.", "check_against_measurements": "This kind of step is unchecked, as the check had no such case. A check on 9 measured activation energies (of β-hydride elimination from alkyls of B, Al and Ga, and of the decay of SiH4, Si2H6 and GeH4) missed its marks, as only 5 gave a saddle in PBE0. With ωB97M-V added for such saddles, 9 of the same cases give one, and ωB97M-V is off by a mean of 10 kJ/mol (6.3%), and most on Si2H6, whose saddle lies under its products. Its changes between like molecules are 83% off, and too few are clear for a verdict.", "notes": ["PBE0-D3(BJ) gave no saddle here that could be followed down to both sides, so for this barrier the structures and vibrations of the saddle and the reactants are ωB97M-V's."], "from_the_separate_reactants_to_the_saddle_without_tunnelling": {"enthalpy_at_298_K_kJ_per_mol": {"ωB97M-V": 33.1, "PBE0-D3(BJ)": 22.0, "r²SCAN-D4": 22.6, "ωB97M(2)": 34.6, "CCSD(T)": 37.5}, "agreement": "The 5 values agree on its sign. They span 16 kJ/mol, or 47% of ωB97M-V's.", "its_parts_kJ_per_mol": {"ωB97M-V electronic energy": 28.6, "spin–orbit shift": 6.5, "ωB97M-V zero-point energy": 4.1, "heating to 298 K": -6.1}, "ωB97M-V_entropy_at_298_K_J_per_mol_K": -104, "ωB97M-V_Gibbs_energy_at_1_bar_kJ_per_mol": {"298 K": 64, "500 K": 86, "700 K": 108}, "D3(BJ)_dispersion's_part_of_PBE0's_value_kJ_per_mol": -4.3}, "saddle_in_ωB97M-V_with_PBE0's_charges_and_orders": {"imaginary_wavenumber_cm⁻¹": 642, "breaking": [{"bond": "H–H", "length_Å": 1.42, "order": 0.16}, {"bond": "Ir–Cl", "length_Å": 2.394, "order": 0.5}], "forming": [{"bond": "Cl–H", "length_Å": 1.511, "order": 0.52}, {"bond": "Ir–H", "length_Å": 1.591, "order": 0.63}], "moving_hydrogen's_intrinsic_charge_e": 0.18, "centre's_intrinsic_charge_e": 0.74, "atoms_Å": "Ir 0.000 0.000 0.000; Cl -0.502 0.812 -2.054; Cl -1.860 0.572 1.053; Cl 2.339 -0.369 -0.356; H -0.049 -1.338 0.860; H 1.262 -1.170 0.340"}}, "rates": {"method": "Transition-state theory for this one path, with no tunnelling or recrossing, for a free precursor molecule in 100 Pa of the co-reactant. It's capped where the step or its reverse would outrun the collisions of hard spheres 5 Å across. Oxidative addition followed by reductive elimination, a common path on a centre with d electrons to spare, wasn't searched. It's the forward rate alone, in the high-pressure limit, so a small molecule at a reactor's pressure can be far slower, and a surface far faster. The rates aren't checked against measurements, and an error of 10 kJ/mol changes one 8-fold at 300 °C. The methods share their entropies, whose error can be tenfold too, and isn't in the spread.", "200 °C": {"log10_of_the_rate_per_s": {"ωB97M-V": 0.8, "PBE0-D3(BJ)": 2.1, "r²SCAN-D4": 2.0, "ωB97M(2)": 0.7, "CCSD(T)": 0.3}, "spread_across_methods_in_powers_of_ten": 1.7, "in_ωB97M-V": {"set_by": "the saddle", "ΔH_kJ_per_mol": 32, "log10_of_the_prefactor_of_exp(−ΔH/RT)_per_s": 4.3}}, "300 °C": {"log10_of_the_rate_per_s": {"ωB97M-V": 1.5, "PBE0-D3(BJ)": 2.5, "r²SCAN-D4": 2.5, "ωB97M(2)": 1.4, "CCSD(T)": 1.1}, "spread_across_methods_in_powers_of_ten": 1.4, "in_ωB97M-V": {"set_by": "the saddle", "ΔH_kJ_per_mol": 31, "log10_of_the_prefactor_of_exp(−ΔH/RT)_per_s": 4.4}}, "400 °C": {"log10_of_the_rate_per_s": {"ωB97M-V": 2.0, "PBE0-D3(BJ)": 2.9, "r²SCAN-D4": 2.8, "ωB97M(2)": 1.9, "CCSD(T)": 1.7}, "spread_across_methods_in_powers_of_ten": 1.2, "in_ωB97M-V": {"set_by": "the saddle", "ΔH_kJ_per_mol": 31, "log10_of_the_prefactor_of_exp(−ΔH/RT)_per_s": 4.4}}}, "species": [{"species": "IrCl3", "name": "iridium trichloride", "formula": "Cl3Ir", "spin": "triplet", "⟨S²⟩_in_ωB97M-V": 2.015, "spins_tried": ["singlet", "triplet", "quintet"], "electronic_energies_of_other_low_spins_over_this_one_kJ_per_mol": {"singlet": {"ωB97M-V": 21.7, "PBE0-D3(BJ)": 20.7, "r²SCAN-D4": 18.8, "ωB97M(2)": 11.1}}, "starts_relaxed": {"by the learned potential": 54, "by DFT, until clearly higher": 15}, "in_PBE0-D3(BJ)": {"bonds_to_the_centre": [{"ligand": "Cl", "count": 3, "distances_Å": {"Ir–Cl": 2.174}, "bond_order": 0.97, "relaxed_force_constant_N_per_m": 315, "ligand's_intrinsic_charge_e": -0.2}], "angles_degrees": {"Cl–Ir–Cl": [103, 154]}, "centre's_charge_e": {"intrinsic": 0.77, "Bader": 0.97}, "centre's_intrinsic_spin_population": 1.38, "dipole_moment_D": 0.98, "highest_filled_level_eV": -7.67, "orbital_gap_eV": 3.01, "zero_point_energy_kJ_per_mol": 9.3, "entropy_at_298_K_J_per_mol_K": 354, "strongest_harmonic_infrared_bands_[cm⁻¹,km/mol]": [[408, 12], [418, 126]], "atoms_Å": "Ir 0.000 0.000 0.000; Cl -0.477 1.167 -1.771; Cl -1.819 0.128 1.182; Cl 2.036 -0.660 -0.375"}}, {"species": "H2", "name": "hydrogen", "formula": "H2", "smiles": "[H][H]", "spin": "singlet"}, {"species": "IrHCl2", "name": "dichlorohydridoiridium", "formula": "HCl2Ir", "spin": "triplet", "⟨S²⟩_in_ωB97M-V": 2.012, "spins_tried": ["singlet", "triplet", "quintet"], "electronic_energies_of_other_low_spins_over_this_one_kJ_per_mol": {"broken-symmetry singlet (a mixture of spins, with ⟨S²⟩ = 0.87 in ωB97M-V)": {"ωB97M-V": 22.3, "PBE0-D3(BJ)": 22.1, "r²SCAN-D4": 21.5, "ωB97M(2)": 19.9}}, "starts_relaxed": {"by the learned potential": 42, "by DFT, until clearly higher": 15}, "in_PBE0-D3(BJ)": {"bonds_to_the_centre": [{"ligand": "H", "count": 1, "distances_Å": {"Ir–H": 1.538}, "bond_order": 0.89, "relaxed_force_constant_N_per_m": 345, "ligand's_intrinsic_charge_e": 0.03}, {"ligand": "Cl", "count": 2, "distances_Å": {"Ir–Cl": 2.166}, "bond_order": 0.9, "relaxed_force_constant_N_per_m": 314, "ligand's_intrinsic_charge_e": -0.29}], "angles_degrees": {"Cl–Ir–Cl": [170], "Cl–Ir–H": [95]}, "centre's_charge_e": {"intrinsic": 0.56, "Bader": 0.72}, "centre's_intrinsic_spin_population": 1.48, "dipole_moment_D": 0.19, "highest_filled_level_eV": -7.57, "orbital_gap_eV": 2.95, "zero_point_energy_kJ_per_mol": 24.2, "entropy_at_298_K_J_per_mol_K": 320, "strongest_harmonic_infrared_bands_[cm⁻¹,km/mol]": [[125, 1], [426, 114], [563, 1], [2421, 4]], "atoms_Å": "Ir 0.000 0.000 0.000; H -0.396 0.678 -1.322; Cl -1.918 0.326 0.952; Cl 2.011 -0.486 -0.641"}}, {"species": "HCl", "name": "hydrogen chloride", "formula": "HCl", "smiles": "Cl", "spin": "singlet"}], "notes_on_the_results": {"doubts": ["The DFT code warned of IrCl3 in CCSD(T) (reference not lowest), so that method's value is less sure.", "The DFT code warned of IrHCl2 in CCSD(T) (reference not lowest), so that method's value is less sure."]}, "run_times": ["search over shapes, conformers and spins, with the learned potential OrbMol-v2, 4 runs (2 to 4 atoms): 9 to 35 s each on 4 vCPUs (AMD EPYC).", "PBE0-D3(BJ) relaxations and vibrations, in the DFT code, 4 runs (2 to 4 atoms): 3 to 2,957 s each on 4 vCPUs (AMD EPYC).", "single points in four functionals, with PBE0's charges and bond orders, in the DFT code, 9 runs (2 to 6 atoms): 7 to 193 s each on 4 vCPUs (AMD EPYC).", "PBE0 single points without and with spin–orbit coupling, in the DFT code, 7 runs (2 to 6 atoms): 3 to 44 s each on 4 vCPUs (AMD EPYC).", "CCSD(T) in a triple-zeta basis, and MP2 in a quadruple-zeta one, in the DFT code, 6 runs (4 atoms): 88 to 3,346 s each on 8 vCPUs (AMD EPYC, Intel Xeon).", "CCSD(T) in a triple-zeta basis, and MP2 in a quadruple-zeta one, in the DFT code, 3 runs (2 atoms): 3 s each on 4 vCPUs (AMD EPYC).", "search for the saddle point, with the learned potential OrbMol-v2 (6 atoms): 59 s on 4 vCPUs (AMD EPYC).", "PBE0-D3(BJ) saddle search and vibrations, in the DFT code (6 atoms): 151 s on 4 vCPUs (AMD EPYC).", "ωB97M-V saddle search, relaxations and vibrations, in the DFT code (6 atoms): 1,360 s on 8 vCPUs (AMD EPYC).", "CCSD(T) in a triple-zeta basis, and MP2 in a quadruple-zeta one, in the DFT code (6 atoms): 168 s on 16 vCPUs (AMD EPYC)."]}